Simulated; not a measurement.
{"formula": "CdICl", "space_group": "P2_1/m", "property": "band gap", "method": {"name": "HSE06, without phonons or spin–orbit coupling, but for the values that name the coupling", "program": "our DFT code", "known_error": "In our tests on 31 oxides and halides of Zn, Cd, Ga, In, Ge, Sn or Sb, HSE06's gap was nearly always narrower than the measured one, by 0.55 eV on average."}, "notes": ["The change that spin–orbit coupling makes to the gap is from HSE06 made self-consistent with it.", "Coordinates of k are in the reciprocal axes of the conventional cell."], "structure": {"cell": {"a": 6.891, "b": 4.08, "c": 6.758, "beta": 95.69}, "sites": [["Cd", "2e", 0.2453, 0.25, 0.5037], ["I", "2e", 0.6087, 0.25, 0.7663], ["Cl", "2e", 0.8989, 0.25, 0.2964]], "relaxed_in": "r²SCAN+rVV10", "starting_structure": "a calculated one from the Alexandria database"}, "values": {"band_gap_eV": 3.45, "gap_type": "indirect", "valence_top_at": "zone-boundary point k = (0.5, 0, 0)", "conduction_bottom_at": "Γ", "least_direct_gap_eV": 3.51, "least_direct_gap_at": "Γ", "band_gap_with_spin_orbit_eV": 3.25, "least_direct_gap_with_spin_orbit_eV": 3.32}, "ground_state": {"method": "r²SCAN+rVV10", "program": "our DFT code", "energy_above_hull_meV_per_atom": 16, "band_gap_eV": 2.92, "band_gap_with_spin_orbit_eV": 2.75, "magnetic_order": "none"}, "notes_on_the_results": {"notes": ["The remaining notes are on the crystal's structure and ground state.", "An estimate puts this formula's other structure higher. It rests on a stored DFT result in VASP's r²SCAN, shifted by a fit to the scale of our DFT code's r²SCAN+rVV10. Only the shift depends on a structure that a learned potential relaxed."]}, "run_times": {"this_property": ["Our DFT code, HSE06 single point with band energies (6 atoms, 54 k-points, bands at 5 k-points): 9 s on 16 vCPUs (AMD EPYC).", "Our DFT code, HSE06 single point (6 atoms, 24 k-points): 15 s on 16 vCPUs (Intel Xeon).", "Our DFT code, HSE06+SOC single point (6 atoms, 24 k-points): 19 s on 16 vCPUs (AMD EPYC).", "Together these used 11 vCPU-minutes."]}}